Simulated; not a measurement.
{"material": "amorphous SiO₂/largely crystalline HfO₂ with an oxide layer of Rb", "family": "dipole layers between amorphous silica and largely crystalline hafnia", "design": {"dopant": "Rb", "codopant": null, "share": 50}, "added_cations_1e14_per_cm2": {"Rb": 7.26}, "method": "Learned potentials made this structure. NEP89 quenched the two films, and PET-MAD relaxed them, and then, with every mass set to 25 u, melted the middle of the stack at 5000 K, held it at 3200 K for 4.5 ps, cooled it to 1400 K in 9 ps and then to 100 K, and relaxed it. r²SCAN at 500 eV (PAW, Γ point, dipole correction) then relaxed it for up to 12 steps, towards 0.12 eV/Å. Atoms tagged 0 stayed where the potentials put them, and those tagged 2 moved as one body. The undoped stacks' and crystalline oxides' values were calculated beforehand in the DFT code, with the same PAW files. A threshold shift is the vacuum step of a blank, which is the same stack with a layer of HfO₂, less this stack's.", "check_against_measurements": "This method missed its check: for six elements, differences between mean shifts were 0.32 V off, where 0.25 was allowed and predicting no change gives 0.44. That supports a large change's direction, and not its size. The other quantities are unchecked. No measured shift was compared for Rb.", "limits": "There is no silicon channel, gate metal or fixed charge, and the layer was put at the interface by hand. The potentials have no explicit long-range electrostatics. PET-MAD's energies favour large dipoles more than r²SCAN's do, so it probably exaggerates differences between layers. The slab's free faces can set its gap. The melt's height is fixed by an assumed volume for each oxide, which the added thickness mostly repeats.", "note": "This is one small glass. Its step scatters from glass to glass by 0.6 to 1.2 V, depending on the layer, so only the mean of many is a prediction. A state's shares are as the DFT code divides it among the atoms, and another division would give other shares.", "zero_of_the_shifts": "The blank only adds HfO₂ to HfO₂, which should shift nothing, yet its vacuum step lies 0.26 ± 0.05 V from that of the stack with no layer, for an unknown cause. So the zero of these shifts is unsure by about that much, and those from the blank were mostly more negative than the measured ones.", "threshold_shift_of_all_cells_V": {"mean": -2.166, "standard_error": 0.126, "cells": 112, "mean_from_the_stack_with_no_layer": -1.906}, "r2SCAN": {"vacuum_step_hafnia_less_silica_eV": -0.244, "slab_gap_eV": 3.663, "highest_filled_state_shares": {"O": 0.93, "Si": 0.04, "Hf": 0.01, "Rb": 0.02}, "lowest_empty_state_shares": {"O": 0.54, "Si": 0.09, "Hf": 0.08, "Rb": 0.29}, "threshold_shift_V": -1.184, "largest_force_left_eV_per_angstrom": 0.189, "dopants": {"Rb": {"effective_coordination_number": 4.81, "oxygen_bond_angstrom": 2.906, "share_of_its_oxygens_on_Si": 0.85, "share_of_its_oxygens_on_Hf": 0.3}}, "Si_O_Si_bridges": 41, "oxygens_on_one_Si": 13, "O_O_bonds": 0}, "structure_from_the_learned_potentials": {"cell_angstrom": [10.5, 10.5, 30.0], "elements": "O Si Si Si O O O Si O O O Si Si O Si O Si Si Si O Si O O Si O O O Si Si O O O O O Si O O Si O O Si O O O O Si O O Si O O O O Si O Si O O O Si Si O O Si O O O O O O O O O O O O O O O Hf O O O Hf O O O Hf O O Hf O Hf O O O O Hf O O O Hf O O Hf O O Hf Hf Hf O O O Hf O Hf O O O O O Hf Hf Hf Hf O O O Hf Hf O O Hf O O O Hf Hf Hf O Hf O O O O O O Rb Rb Rb O Rb Rb Rb Rb Rb", "tags": "001111000001101110010001101001100011101001111100110101001111100011011110122121111112121212212111211222211221211221212212121221111222122211212221111111111111", "positions_angstrom": [[3.377, 3.662, 6.128], [4.443, 4.417, 7.112], [7.21, 6.637, 9.284], [5.671, 5.434, 11.672], [8.583, 6.714, 20.894], [0.49, 6.107, 12.369], [4.053, 10.207, 8.576], [3.452, 9.07, 7.574], [10.32, 10.194, 5.941], [0.429, 7.787, 7.224], [9.6, 4.135, 7.439], [2.104, 7.186, 14.906], [4.394, 0.323, 10.008], [0.727, 4.237, 5.484], [5.934, 10.01, 12.223], [4.639, 6.723, 11.537], [3.648, 7.614, 12.418], [1.226, 7.245, 8.573], [0.24, 4.218, 8.558], [1.345, 5.95, 15.466], [5.361, 7.169, 7.056], [0.87, 9.965, 8.396], [9.397, 2.346, 5.45], [9.56, 8.576, 10.366], [0.651, 1.338, 10.243], [4.699, 8.564, 6.669], [4.771, 4.124, 11.203], [9.644, 3.925, 5.852], [10.428, 0.563, 9.071], [0.387, 7.867, 9.783], [9.28, 10.105, 9.781], [4.219, 6.012, 6.989], [7.773, 5.666, 8.084], [6.551, 6.678, 6.064], [3.547, 0.173, 12.704], [5.341, 1.69, 17.292], [10.29, 3.705, 9.997], [0.819, 9.331, 6.896], [6.384, 5.249, 13.039], [2.749, 7.837, 8.411], [1.814, 3.294, 6.33], [8.267, 7.684, 9.919], [5.085, 0.821, 12.821], [4.458, 9.07, 12.718], [3.301, 1.144, 19.012], [3.57, 8.332, 17.515], [6.019, 4.172, 6.719], [0.948, 5.666, 8.669], [3.911, 3.33, 10.094], [4.683, 1.906, 9.866], [9.992, 1.498, 7.818], [2.459, 0.461, 13.728], [1.41, 1.772, 5.92], [0.772, 7.626, 12.469], [2.364, 9.515, 6.445], [7.235, 5.285, 6.574], [1.062, 8.167, 14.047], [2.393, 3.233, 10.633], [10.026, 8.628, 11.934], [0.825, 2.8, 10.965], [4.56, 3.096, 16.894], [4.112, 3.984, 8.636], [5.928, 7.349, 8.584], [10.37, 1.303, 6.236], [6.744, 5.603, 10.426], [0.359, 2.817, 12.443], [1.483, 3.366, 7.928], [5.757, 10.115, 10.594], [3.204, 0.18, 11.096], [3.382, 6.897, 13.856], [2.249, 8.038, 11.764], [8.346, 4.826, 5.458], [1.664, 1.467, 20.96], [3.393, 5.34, 22.732], [10.392, 0.089, 22.729], [8.689, 1.473, 20.89], [6.892, 7.867, 22.542], [8.816, 4.344, 17.4], [10.094, 6.746, 18.787], [3.208, 7.98, 20.44], [3.935, 6.96, 18.403], [0.038, 1.598, 18.953], [4.102, 3.84, 18.38], [10.393, 3.866, 24.118], [8.645, 9.229, 20.594], [8.641, 2.572, 24.489], [8.453, 1.183, 17.06], [1.642, 1.203, 23.012], [8.859, 4.01, 20.355], [5.142, 7.825, 24.497], [3.393, 3.865, 24.114], [6.842, 6.76, 18.88], [5.144, 1.202, 23.012], [7.049, 1.702, 19.036], [2.52, 8.946, 18.595], [2.866, 8.052, 16.091], [3.391, 2.614, 22.528], [6.864, 2.943, 20.556], [5.235, 1.494, 20.785], [1.646, 5.012, 24.548], [3.392, 0.087, 22.726], [8.642, 6.458, 23.029], [1.642, 2.572, 24.482], [3.358, 3.079, 15.922], [8.73, 0.323, 19.1], [8.643, 10.269, 24.546], [10.393, 5.342, 22.736], [6.863, 8.24, 20.342], [10.392, 9.122, 24.124], [10.34, 8.001, 20.364], [1.718, 3.848, 20.09], [5.143, 2.571, 24.484], [10.385, 2.618, 22.531], [7.449, 2.881, 17.359], [5.143, 5.011, 24.547], [8.552, 5.55, 19.064], [10.384, 7.869, 22.543], [8.64, 7.826, 24.504], [7.034, 9.667, 18.785], [6.891, 2.615, 22.529], [4.757, 9.392, 17.393], [8.642, 1.205, 23.014], [5.165, 5.461, 19.248], [5.145, 6.454, 23.025], [6.894, 3.864, 24.117], [4.967, 9.225, 20.267], [1.584, 9.298, 20.83], [1.651, 6.764, 20.866], [5.295, 0.307, 18.893], [3.393, 9.12, 24.121], [6.895, 5.34, 22.734], [1.644, 10.268, 24.543], [0.039, 2.87, 20.498], [5.142, 10.267, 24.543], [1.64, 7.826, 24.496], [8.644, 5.013, 24.55], [3.406, 2.778, 20.317], [1.529, 0.147, 19.37], [6.893, 9.12, 24.123], [5.037, 4.053, 20.748], [1.643, 6.455, 23.026], [6.894, 0.087, 22.729], [3.39, 7.865, 22.54], [10.357, 9.543, 18.795], [7.267, 9.651, 12.897], [6.773, 4.237, 18.938], [5.017, 6.715, 20.861], [7.476, 2.801, 10.002], [10.27, 0.421, 13.603], [2.654, 3.95, 13.58], [5.955, 3.865, 16.365], [9.993, 8.061, 16.455], [1.23, 4.086, 17.268], [9.249, 4.722, 13.664], [6.277, 10.475, 15.395], [5.759, 6.347, 15.337]]}, "structure_after_r2SCAN": {"cell_angstrom": [10.5, 10.5, 30.0], "elements": "O Si Si Si O O O Si O O O Si Si O Si O Si Si Si O Si O O Si O O O Si Si O O O O O Si O O Si O O Si O O O O Si O O Si O O O O Si O Si O O O Si Si O O Si O O O O O O O O O O O O O O O Hf O O O Hf O O O Hf O O Hf O Hf O O O O Hf O O O Hf O O Hf O O Hf Hf Hf O O O Hf O Hf O O O O O Hf Hf Hf Hf O O O Hf Hf O O Hf O O O Hf Hf Hf O Hf O O O O O O Rb Rb Rb O Rb Rb Rb Rb Rb", "tags": "001111000001101110010001101001100011101001111100110101001111100011011110122121111112121212212111211222211221211221212212121221111222122211212221111111111111", "positions_angstrom": [[3.377, 3.662, 6.128], [4.443, 4.417, 7.112], [7.193, 6.624, 9.295], [5.647, 5.368, 11.766], [7.537, 6.533, 21.226], [0.139, 5.989, 12.19], [4.053, 10.207, 8.576], [3.452, 9.07, 7.574], [10.32, 10.194, 5.941], [0.429, 7.787, 7.224], [9.6, 4.135, 7.439], [1.713, 6.924, 15.042], [4.281, 0.27, 10.064], [0.727, 4.237, 5.484], [5.684, 10.014, 12.414], [4.552, 6.599, 11.902], [3.479, 7.486, 12.688], [1.226, 7.245, 8.573], [0.24, 4.218, 8.558], [1.106, 5.524, 15.374], [5.361, 7.169, 7.056], [0.87, 9.965, 8.396], [9.397, 2.346, 5.45], [9.552, 8.56, 10.343], [0.664, 1.359, 10.218], [4.699, 8.564, 6.669], [4.77, 4.095, 11.192], [9.644, 3.925, 5.852], [10.428, 0.563, 9.071], [0.404, 7.885, 9.787], [9.285, 10.104, 9.787], [4.219, 6.012, 6.989], [7.773, 5.666, 8.084], [6.551, 6.678, 6.064], [3.247, 0.016, 12.682], [4.329, 1.507, 17.687], [10.268, 3.703, 9.99], [0.819, 9.331, 6.896], [6.427, 5.024, 13.072], [2.749, 7.837, 8.411], [1.814, 3.294, 6.33], [8.271, 7.68, 9.864], [4.717, 0.787, 12.899], [4.227, 8.999, 12.826], [2.28, 0.958, 19.391], [2.608, 8.151, 17.876], [6.019, 4.172, 6.719], [0.948, 5.666, 8.669], [3.865, 3.333, 10.1], [4.544, 1.858, 9.939], [9.992, 1.498, 7.818], [2.131, 0.238, 13.694], [1.41, 1.772, 5.92], [0.533, 7.452, 12.5], [2.364, 9.515, 6.445], [7.235, 5.285, 6.574], [0.681, 7.847, 14.125], [2.35, 3.293, 10.663], [9.928, 8.589, 11.928], [0.79, 2.811, 10.972], [3.437, 2.844, 17.274], [4.112, 3.984, 8.636], [5.928, 7.349, 8.584], [10.37, 1.303, 6.236], [6.662, 5.695, 10.497], [0.297, 2.749, 12.443], [1.483, 3.366, 7.928], [5.609, 10.091, 10.768], [3.02, 0.023, 11.057], [3.184, 6.905, 14.186], [2.093, 7.816, 11.963], [8.346, 4.826, 5.458], [0.619, 1.285, 21.318], [2.349, 5.167, 23.096], [9.347, -0.084, 23.092], [7.656, 1.307, 21.257], [5.847, 7.694, 22.905], [7.645, 4.257, 17.627], [9.04, 6.584, 19.086], [2.17, 7.802, 20.802], [2.898, 6.794, 18.795], [-1.0, 1.414, 19.313], [3.035, 3.662, 18.722], [9.348, 3.693, 24.481], [7.62, 9.052, 20.975], [7.596, 2.399, 24.853], [7.37, 1.034, 17.433], [0.598, 1.029, 23.375], [7.838, 3.831, 20.624], [4.097, 7.651, 24.861], [2.349, 3.691, 24.478], [5.782, 6.58, 19.236], [4.1, 1.028, 23.375], [6.021, 1.529, 19.418], [1.447, 8.764, 18.841], [2.036, 7.803, 16.4], [2.346, 2.44, 22.892], [5.828, 2.777, 20.919], [4.204, 1.319, 21.155], [0.602, 4.839, 24.912], [2.348, -0.087, 23.089], [7.598, 6.285, 23.392], [0.597, 2.399, 24.846], [2.178, 2.628, 16.387], [7.695, 0.15, 19.482], [7.598, 10.096, 24.909], [9.349, 5.169, 23.1], [5.837, 8.046, 20.718], [9.347, 8.948, 24.488], [9.296, 7.813, 20.712], [0.674, 3.666, 20.437], [4.098, 2.398, 24.847], [9.34, 2.444, 22.894], [6.327, 2.692, 17.692], [4.098, 4.838, 24.911], [7.493, 5.384, 19.358], [9.339, 7.696, 22.906], [7.595, 7.652, 24.867], [6.001, 9.488, 19.202], [5.847, 2.442, 22.893], [3.769, 9.23, 17.786], [7.597, 1.032, 23.378], [4.114, 5.278, 19.608], [4.1, 6.28, 23.389], [5.849, 3.691, 24.48], [3.91, 9.038, 20.642], [0.572, 9.122, 21.155], [0.603, 6.593, 21.213], [4.278, 0.13, 19.297], [2.348, 8.947, 24.484], [5.85, 5.167, 23.097], [0.599, 10.094, 24.906], [-0.998, 2.684, 20.858], [4.097, 10.094, 24.907], [0.595, 7.652, 24.859], [7.6, 4.84, 24.913], [2.352, 2.596, 20.692], [0.502, -0.024, 19.712], [5.848, 8.946, 24.487], [3.985, 3.87, 21.104], [0.598, 6.282, 23.389], [5.849, -0.086, 23.092], [2.346, 7.692, 22.904], [9.318, 9.362, 19.168], [6.966, 9.71, 13.198], [5.71, 4.053, 19.278], [3.981, 6.526, 21.228], [7.481, 2.776, 10.381], [9.964, 0.331, 13.643], [2.585, 3.506, 13.918], [4.774, 3.637, 16.628], [9.629, 8.026, 16.824], [0.278, 4.154, 17.602], [9.269, 4.582, 13.84], [5.186, 10.274, 15.698], [5.7, 5.906, 15.519]]}, "run_times": ["melt and quench of 2 cells with the learned potential PET-MAD, 64 runs (156 atoms): 2,021 to 5,232 s each on 4 vCPUs (AMD EPYC, Intel Xeon).", "r²SCAN relaxation, 121 runs (156 atoms): 140 to 1,164 s each on 16 vCPUs (AMD EPYC, Intel Xeon).", "HSE06 single point, 4 runs (156 atoms): 389 to 1,005 s each on 16 vCPUs (AMD EPYC, Intel Xeon)."]}